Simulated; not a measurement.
{"formula": "TaMnNi2", "space_group": "P4/mmm", "property": "orbital make-up of the electronic states", "method": {"name": "r²SCAN, with Löwdin's projections of the states", "program": "our DFT code", "known_error": "In our tests on 61 crystals, our DFT code and VASP agreed within 0.05 eV on a centre and 1 point on a share nine times in ten, but another choice of orbitals often changes a share by 10 to 60% of itself, and typically moves a centre by 0.1 eV, or by 0.3 for an early metal's d and 0.7 for a metal's p."}, "notes": ["Our DFT code projects the states on free atoms' orbitals, made orthogonal by Löwdin's method, and our own script averages over energy, so counts and shares are approximate.", "A shell's centre is the mean energy of the middle 80% of its filled states, over all its element's atoms, and its marks are the means around their 10% and 90% points. Its count includes its share of the bonds, so a formally empty shell has one too.", "Energies are from the Fermi level, and states are counted down to −12 eV, or −17 for Ta 5d. A shell may have gaps between its marks, so its centre is a mean and needn't be a level. Weight in a distant band can pull a mark far out, and the centre too.", "Densities of states are of both spins, and are converged to about 5%, except beside narrow peaks and in dips. Those at the Fermi level are averaged over about 0.1 eV, so beside a steep edge they take in its tail.", "The rest of the states lies in shells that aren't named, such as most elements' outer s, or in no orbital, as between the atoms. Most metals' empty p shells aren't projected on, so their neighbours' counts and shares take in part of that weight.", "These states are calculated without spin–orbit coupling, which would split Ta 5d.", "The remaining notes are on the crystal's structure and ground state.", "r²SCAN can give a metal moments that are too large, or that the real one lacks, and can choose the wrong order."], "values": {"filled_shells": {"Ta 5d": {"electrons_per_atom": 4.2, "centre_eV": -3.28, "lower_mark_eV": -5.2, "upper_mark_eV": -0.9}, "Mn 3d": {"electrons_per_atom": 5.8, "centre_eV": -2.44, "lower_mark_eV": -4.5, "upper_mark_eV": -0.7}, "Ni 3d": {"electrons_per_atom": 8.8, "centre_eV": -2.53, "lower_mark_eV": -4.1, "upper_mark_eV": -1.2}}, "states_at_the_fermi_level_per_eV_per_atom": 0.4, "mean_states_per_eV_per_atom_in_ranges_from_the_fermi_level": {"−1.5 to 0 eV": 0.93, "−0.3 to 0 eV": 0.43, "0 to 0.3 eV": 0.39, "0 to 1.5 eV": 0.92}, "shares_at_the_fermi_level_percent": {"Ni 3d": 42, "Mn 3d": 28, "Ta 5d": 23, "the rest": 8}, "states_at_the_fermi_level_per_eV_per_atom_of_its_element": {"Ta 5d": 0.36, "Mn 3d": 0.44, "Ni 3d": 0.33}}, "structure": {"cell": {"a": 3.648, "c": 3.755}, "sites": [["Ta", "1a", 0, 0, 0], ["Mn", "1c", 0.5, 0.5, 0], ["Ni", "2e", 0, 0.5, 0.5]], "relaxed_in": "r²SCAN", "starting_structure": "a calculated one from the Alexandria database"}, "ground_state": {"method": "r²SCAN", "program": "our DFT code", "energy_above_hull_meV_per_atom": 101, "magnetic_order": "ferromagnetic"}, "notes_on_the_results": {"notes": ["Within 1.5 eV of the Fermi level the density of states, per eV and atom and averaged over about 0.1 eV, is highest (1.85) at the lower end of that range. Within 1.5 eV of the Fermi level it is lowest (0.39) at +0.20 eV."]}, "run_times": {"this_property": ["Our DFT code, r²SCAN single point with density of states (4 atoms, 10×10×10 k-mesh, 18×18×18 k-mesh for the density of states, spin-polarised): 59 s on 4 vCPUs (AMD EPYC)."]}}